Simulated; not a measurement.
{"formula": "NaTl3(SeO4)2", "space_group": "P-3m1", "property": "electric field gradients and quadrupole couplings", "method": {"name": "r²SCAN", "program": "dft", "known_error": "In our tests on 74 crystals, 83 quadrupole couplings of various elements lay typically 10% from the measured ones, and within 25% four times in five, though small ones can be far off."}, "notes": ["The gradients are for atoms at rest. Vzz is the tensor's principal value of largest size. A coupling is the size of eQVzz/h, for the isotope's tabulated quadrupole moment Q (Stone, IAEA, INDC(NDS)-0833, 2021). A site's number counts its element's sites in the structure's order.", "Spin–orbit coupling is left out, which can move the gradients at and beside Tl. In our tests it moved some heavy elements' by next to nothing, and Bi's in Bi₂Se₃ by over half.", "We haven't compared a gradient at Tl1 and Tl2 with measurement, so the known error doesn't cover it.", "The remaining notes are on the crystal's structure and ground state.", "The gap in r²SCAN is typically 20 to 30% too narrow, by our tests.", "With spin–orbit coupling a gap in r²SCAN is usually too narrow, so it needn't be nearer the real one than the gap without."], "structure": {"cell": {"a": 5.971, "c": 7.721}, "sites": [["Na", "1a", 0, 0, 0], ["Tl", "1b", 0, 0, 0.5], ["Tl", "2d", "1/3", "2/3", 0.1763], ["Se", "2d", "1/3", "2/3", 0.727], ["O", "2d", "1/3", "2/3", 0.5152], ["O", "6i", 0.1832, 0.8168, 0.802]], "relaxed_in": "r²SCAN", "starting_structure": "a calculated one, made by putting other elements into a structure from the Materials Project or the Crystallography Open Database and relaxing it with the learned potential PET-OMat"}, "values": {"sites": {"Na": {"Vzz_1e21_V_per_m2": -0.088, "asymmetry": 0.0, "Vzz_axis": "along c", "isotope": "23Na", "quadrupole_coupling_size_MHz": 0.221, "highest_NQR_line_MHz": 0.111}, "Tl1": {"Vzz_1e21_V_per_m2": -6.57, "asymmetry": 0.0}, "Tl2": {"Vzz_1e21_V_per_m2": 2.06, "asymmetry": 0.0}, "Se": {"Vzz_1e21_V_per_m2": -2.41, "asymmetry": 0.0}, "O1": {"Vzz_1e21_V_per_m2": 18.0, "asymmetry": 0.0, "isotope": "17O", "quadrupole_coupling_size_MHz": 11.1, "highest_NQR_line_MHz": 3.34}, "O2": {"Vzz_1e21_V_per_m2": 16.5, "asymmetry": 0.03, "isotope": "17O", "quadrupole_coupling_size_MHz": 10.2, "highest_NQR_line_MHz": 3.07}}}, "ground_state": {"method": "r²SCAN", "program": "dft", "energy_above_hull_meV_per_atom": 4, "magnetic_order": "none"}, "run_times": {"this_property": ["r²SCAN single point with electric field gradients (14 atoms, 240 k-points): 28 s on 4 vCPUs (Intel Xeon)."]}}